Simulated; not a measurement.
{"formula": "Sr3BiO6", "space_group": "P2_1/c", "property": "surface energy and work function", "of": {"face": "(0 0 1)", "terminations": ["half a plane of O, with O at 0.19 Å and SrBi at 0.65 Å beneath it as cut", "half a plane of O, with O at 1.30 Å and Sr at 1.44 Å beneath it as cut"]}, "method": {"name": "r²SCAN on a slab", "program": "dft", "known_error": "In our r²SCAN tests on four faces of Fe and Ni, work functions were 0.25 to 1.0 eV too low, and Fe's mean surface energy matched measurement; other magnets' are untested."}, "notes": ["The slab was started in the crystal's magnetic order, and no other was tried at the face.", "The surface stress is rough: in our test on one face of a metal, it went from 0.8 to 1.9 N/m with the mesh and the thickness.", "The cut leaves half of one plane on each side, and a face that ends in a whole plane can have very different values.", "The slab's two sides differ, so its energy and stress are their means, and any pair of numbers is in the order of the terminations.", "The slab is bare and stoichiometric. A learned potential (PET-OMat) chose its cut and starting positions, from which r²SCAN relaxed it, with its middle held. A reconstruction may have been missed, and no other thickness was tried.", "The values leave out spin–orbit coupling.", "The remaining notes are on the crystal's structure and ground state.", "r²SCAN can give a metal moments that are too large, or that the real one lacks, and can choose the wrong order."], "caution": "Some of these results are doubtful; see the notes after them.", "values": {"mean_surface_energy_J_per_m2": 0.54, "work_function_eV": [5.08, 4.33], "mean_tensile_surface_stress_averaged_over_directions_N_per_m": 0.4, "outer_atoms_move_out_from_slab_middle_A": [{"O": 0.21}, {"O": -0.84}]}, "structure": {"cell": {"a": 6.005, "b": 6.266, "c": 10.407, "beta": 124.75}, "sites": [["Sr", "2a", 0, 0, 0], ["Sr", "4e", 0.2226, 0.0543, 0.7432], ["Bi", "2d", 0.5, 0, 0.5], ["O", "4e", 0.1687, 0.1842, 0.4471], ["O", "4e", 0.2456, 0.7274, 0.4246], ["O", "4e", 0.3955, 0.0614, 0.2728]], "relaxed_in": "r²SCAN", "starting_structure": "a calculated one from the Alexandria database", "slab": {"atoms": 80, "thickness_A": 17.1, "surface_cell": {"a": 6.27, "b": 12.01, "gamma": 90.0}}}, "ground_state": {"method": "r²SCAN", "program": "dft", "energy_above_hull_meV_per_atom": 81, "magnetic_order": "ferromagnetic", "kind_of_order_is_decided_in_this_method": false}, "notes_on_the_results": {"notes": ["Relaxing forms new O–O bonds of 1.34 Å.", "It moves O atoms by up to 1.5 Å, so the values are of a face that has rearranged, and may no longer end as it was cut.", "The cut breaks 14.6 Sr–O (2.48 to 3.02 Å) and 4.0 Bi–O (2.11 to 2.12 Å) bonds per nm², besides 4.0 Sr–O (3.28 Å) contacts, for the two new faces together.", "The remaining notes are on the crystal's structure and ground state.", "The magnetic order is undecided, since the lowest states are too close to rank with confidence.", "The crystal's carriers and moments are those of holes in its anions' p bands. A functional without exact exchange spreads such holes too far, and so can a hybrid on the same symmetric structure. A real crystal would probably trap them, on single anions or in bonds between two, and not be a magnetic metal."]}, "run_times": {"this_property": ["The learned potential PET-OMat, first guess at the structure, which DFT may not use (20 atoms): 15 s on 4 vCPUs (AMD EPYC).", "The learned potential PET-OMat, screening and relaxations of candidate slabs, 3 runs (at most 96 atoms): from 2.6 min (1 face) to 7.7 min (14 faces) on 16 vCPUs (AMD EPYC), summing to 13 min.", "r²SCAN relaxation in a fixed cell, 3 runs (spin-polarised, cell with vacuum): from 3.0 min (40 atoms, 30 k-points, 6 steps) to 26 min (80 atoms, 18 k-points, 14 steps) on 16 vCPUs (Intel Xeon), summing to 37 min.", "r²SCAN single point, 6 runs (spin-polarised): from 44 s (20 atoms, 693 k-points) to 13 min (80 atoms, 35 k-points, cell with vacuum) on 16 vCPUs, summing to 33 min.", "r²SCAN single point with band energies (40 atoms, 63 k-points, bands at 16 k-points, spin-polarised, cell with vacuum): 2.4 min on 16 vCPUs (AMD EPYC).", "Together these used 23 vCPU-hours.", "These runs were for 3 cuts of its faces together."]}}